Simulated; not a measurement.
{"property": "capture of carriers at a defect's level", "host": "4H-SiC", "formula": "SiC", "space_group": "P6_3mc", "defect": "an interstitial C next to an interstitial C", "symbol": "C_i–C_i", "level": "(+1/0)", "series": ["Capture at the levels of C_i–C_i in 4H-SiC", "Capture at the (+1/0) level of C_i in 4H-SiC, alone and with a neighbouring defect"], "method": "Every value is calculated by DFT, and not measured, in our plane-wave PAW DFT code. Each is under its method's name: the screened hybrid HSE06; DD-r²SCAN, which is r²SCAN with a share of 1/ε∞ = 0.151 of unscreened exact exchange; the middle-range hybrid HISS; or plain r²SCAN, whose gap is too narrow. The cell has 160 sites, on r²SCAN's lattice, with a shifted 2×2×2 k-mesh and smooth cutoffs centred on 390 eV (HSE06, DD-r²SCAN, HISS and r²SCAN). Each charge's start came from a search of many sites, shapes and spins in r²SCAN and HSE06, on an earlier build. HSE06 relaxed those starts. To find two states that a downhill path joins, one charge's structure is then given the other charge and relaxed. Each method relaxed both states at those spins, and followed each along the line through the minima, with closed shells kept unpolarised. Lower electronic states were searched for at both minima's structures, and not at the other points. The points take a looser SCF tolerance than the default, which moved a test's energy by under 0.2 meV. Where the carrier leaves its orbital on the defect, the difference of the two curves is extended as a straight line. Levels have Kumagai and Oba's correction (Phys. Rev. B 89, 195205), and count from that method's own band edges. The ions beyond the cell are added, as a second vibration that a point charge displaces, to the relaxation energies, Huang–Rhys factors, light, barriers and cross-sections. Cross-sections follow Alkauskas, Yan and Van de Walle (Phys. Rev. B 90, 075202), on each method's anharmonic curves. All take HSE06's electron–phonon coupling with the bands within 26 meV of the edge, uncorrected for the cell's charge, and a point charge's Sommerfeld factor at HSE06's harmonic mean mass. That analysis is by our own code. There is no spin–orbit coupling, dispersion term, vibrational entropy or narrowing of the gap by vibrations.", "lab_check": {"result": "This kind missed most of the marks that were set before it was compared with measurements. Only its levels passed. The figures are HSE06's, mostly for Si, Ge and GaN, and no gate oxide or silicon nitride was checked.", "levels": "Passed in HSE06 and DD-r²SCAN, and missed in the other two. 55 of 57 were found, and missed by 0.13 eV on average (10% of the gap), and by up to 0.67. DD-r²SCAN's missed by 0.13, HISS's by 0.18 and r²SCAN's by 0.28. Differences within a host missed by 0.14 eV, which is 90% of their mean size, though those over 0.2 eV had the right sign in 93% of pairs. The only three in oxides (Ga₂O₃ and ZnO) were all about 0.4 eV too shallow (34 to 71% of their depth). HSE06's gaps of GaN and AlN are 8% too narrow, and the other hybrids' 5 to 16% too wide. Oxides' gaps may be further off.", "relaxation_energies": "Missed. 20 were too large by 0.17 eV on average (53% of the measured mean), as an offset and not a factor, and the other hybrids' were larger still. In GaN about 0.07 eV of that comes from how the measured ones are defined. Changes within a host were good to 28%, and those over 0.1 eV had the right sign in 96% of pairs. Ten phonon energies were 37% too low, largely as they leave out the ions beyond the cell.", "light": "Missed. All 16 energies were too low, by 0.45 eV on average (17%; DD-r²SCAN's missed by 12% and HISS's by 11%) and by up to 1.3 in ZnO, though changes over 0.2 eV within a host all had the right sign. Ten widths in GaN were within 11% on average, but their order was unreliable.", "cross_sections": "Missed badly. 30 of 44 got a value. The 16 that release under three times their relaxation energy were off by a median factor of 10, and by up to 10⁵. The other 14 were off by a median factor of about 6,000, and by up to 10¹⁰ or more, nearly all too low, as were all 7 at attractive centres.", "barriers": "Missed. The cross-sections' own had a value for only 11, which missed by 0.02 eV on average, or as much as their size. Of the 16 classical barriers on the curves, 8 were under 0.1 eV, and the rest were 0.12 to 2.3 eV. So a high barrier or a small cross-section here doesn't show that the real capture is slow."}, "known_error": "A random sample, of 69 levels of 25 defects, was repeated in HSE06 in a cell about twice as large, at one k-point. In gaps over 2 eV the levels moved by 0.3% of the gap on average, the relaxation energies by 1.5% of their mean and the barriers by 5% of theirs. In narrower gaps those were 1.3%, 7% and 27%, the last mostly in a few cases. Cross-sections typically moved under twofold, but at worst by over 10⁵ (in Ge). By the later, fuller set of those repeats, about one in nine distances between the minima, and one in seven Huang–Rhys factors, moved by 10% or more. Searching 26 crossings in all coordinates changed their barriers by about 20% of their mean, and lowered 5 by over 0.1 eV. In a small cell, VASP's HSE06 repeated 172 sums of the two relaxation energies to 0.3% of their mean in the wider gaps, and to 0.5% in the narrower. In one more it ended in another electronic state, and was 55% higher. A barrier that rests on an extended curve is rough. Searching 61 defects again, with three times the random moves, found a lower state at 7 of their 183 stable charges (4%).", "definitions": "Q is the mass-weighted distance along the straight line from the higher charge's minimum (x = 0) to the lower's (x = 1). A charge's relaxation energy is its energy at the other's structure above its own minimum. Its phonon energy is from the cell's curvature along Q about that minimum, and its Huang–Rhys factor counts the phonons in its relaxation. A barrier on the curves is the least classical energy at which the two states meet, with the carrier at its band's edge. Tunnelling or a crossing off the line can make a real activation energy far lower, and a repulsive centre's field adds to it. Marcus's is (released − λ)²/4λ, for the mean relaxation energy λ, where the two are within twofold. A capture is inverted if it releases more than the final charge's relaxation energy. Light's energies are vertical ones, between the level and that band's edge. They're given where they lie in the gap and both charges keep the carrier on the defect, and don't show that it glows. A width is at half height, for a Gaussian. It takes one vibration along the line for all those in the cell, and so is narrower than they would give wherever soft and stiff ones both take part. A cross-section is for direct capture by many phonons alone, into one final structure, and is the coefficient over √(3kT/m), with the density-of-states mass. It leaves out capture through excited or hydrogen-like states, other vibrations, Auger capture and light, so a real one can be far larger. The carrier is taken to be in its band, though many oxides trap holes by themselves. A host's atom between the sites, with an empty site beside it, has sometimes just swung aside by about 1 Å, with its bonds whole. A small v is a vacancy.", "band_gap_eV": {"HSE06": 3.14, "DD-r²SCAN": 3.5, "HISS": 3.68, "r²SCAN": 2.61}, "level_above_valence_band_eV": {"HSE06": 0.73, "DD-r²SCAN": 0.91, "HISS": 0.87, "r²SCAN": 0.52}, "distance_between_the_minima_u½Å": {"HSE06": 0.76, "DD-r²SCAN": 0.75, "HISS": 0.78, "r²SCAN": 0.71}, "longest_move_of_an_atom_Å": {"HSE06": 0.08, "DD-r²SCAN": 0.08, "HISS": 0.08, "r²SCAN": 0.08}, "part_of_each_relaxation_energy_from_ions_beyond_the_cell_eV": 0.09, "states": [{"charge": 1, "net_spin_μB": 1, "structure_in_HSE06": "One C lies between the sites, with 2 C at 1.32 to 1.39 Å and 1 Si at 1.78 Å. One C lies 0.90 Å from a 4-fold site of C, with 2 C at 1.32 to 1.43 Å and 2 Si at 1.81 to 2.06 Å. Those two atoms are 1.32 Å apart. Of the host's other atoms, these have drawn apart: Si–C from 1.88 to 2.86 Å and C–Si from 1.89 to 2.96 Å.", "relaxation_energy_eV": {"HSE06": 0.45, "DD-r²SCAN": 0.45, "HISS": 0.52, "r²SCAN": 0.38}, "phonon_energy_meV": {"HSE06": 72, "DD-r²SCAN": 73, "HISS": 76, "r²SCAN": 70}, "Huang_Rhys_factor": {"HSE06": 5.7, "DD-r²SCAN": 5.7, "HISS": 6.3, "r²SCAN": 5.0}}, {"charge": 0, "net_spin_μB": 0, "structure_in_HSE06": "One C lies between the sites, with 2 C at 1.35 to 1.42 Å and 1 Si at 1.72 Å. One C lies 0.90 Å from a 4-fold site of C, with 2 C at 1.35 to 1.44 Å and 2 Si at 1.75 to 2.16 Å. Those two atoms are 1.35 Å apart. Of the host's other atoms, these have drawn apart: Si–C from 1.88 to 2.88 Å and C–Si from 1.89 to 2.93 Å.", "relaxation_energy_eV": {"HSE06": 0.51, "DD-r²SCAN": 0.51, "HISS": 0.59, "r²SCAN": 0.44}, "phonon_energy_meV": {"HSE06": 80, "DD-r²SCAN": 81, "HISS": 85, "r²SCAN": 78}, "Huang_Rhys_factor": {"HSE06": 6.0, "DD-r²SCAN": 6.0, "HISS": 6.6, "r²SCAN": 5.3}}], "electron_capture": {"reaction": "C_i–C_i(+1) + e⁻ → C_i–C_i(0)", "centre": "attractive", "energy_released_eV": {"HSE06": 2.41, "DD-r²SCAN": 2.59, "HISS": 2.81, "r²SCAN": 2.09}, "Marcus's_barrier_eV": {"HSE06": 1.95, "DD-r²SCAN": 2.31, "HISS": 2.3, "r²SCAN": 1.71}, "emitted_light_eV": {"HSE06": 1.9, "DD-r²SCAN": 2.08, "HISS": 2.22, "r²SCAN": 1.65}, "its_width_at_0_K_eV": {"HSE06": 0.5, "DD-r²SCAN": 0.5, "HISS": 0.55, "r²SCAN": 0.46}, "absorbed_light_that_frees_the_carrier_eV": {"HSE06": 2.86, "DD-r²SCAN": 3.05, "HISS": 3.33, "r²SCAN": 2.47}, "doubts_on_the_cross_section": "In HSE06 the capture releases over three times its relaxation energy, where one vibration gives far too little, and other routes usually take over. An attractive centre often captures much faster through its hydrogen-like states.", "direct_multiphonon_cross_section_at_300_K_cm²": {"HSE06": 1.4e-22, "DD-r²SCAN": 7.7e-24, "HISS": 7.6e-24, "r²SCAN": 2e-21}, "its_range_among_the_hybrids_in_decades": 1.3, "in_HSE06": {"coupling_eV_per_u½Å": 0.063, "coupling_taken_at": "C_i–C_i(0)", "Sommerfeld_factor_at_300_K": 9.5, "coefficient_at_300_K_cm³_per_s": 2.8e-15, "cross_section_cm²": {"150 K": 1.3e-22, "450 K": 4.1e-22}, "its_activation_energy_near_300_K_eV": 0.04}}, "hole_capture": {"reaction": "C_i–C_i(0) + h⁺ → C_i–C_i(+1)", "centre": "neutral", "energy_released_eV": {"HSE06": 0.73, "DD-r²SCAN": 0.91, "HISS": 0.87, "r²SCAN": 0.52}, "barrier_rests_on_an_extended_curve_in": "HSE06, HISS and r²SCAN", "barrier_on_the_curves_eV": {"HSE06": 0.05, "HISS": 0.07, "r²SCAN": 0.01}, "Marcus's_barrier_eV": {"HSE06": 0.03, "DD-r²SCAN": 0.09, "HISS": 0.04, "r²SCAN": 0.01}, "emitted_light_eV": {"HSE06": 0.28, "DD-r²SCAN": 0.45, "HISS": 0.35, "r²SCAN": 0.13}, "absorbed_light_that_frees_the_carrier_eV": {"HSE06": 1.24, "DD-r²SCAN": 1.42, "HISS": 1.46, "r²SCAN": 0.96}, "direct_multiphonon_cross_section_at_300_K_cm²": {"HSE06": 4.9e-16, "DD-r²SCAN": 1.6e-16, "HISS": 3.8e-16, "r²SCAN": 8e-16}, "its_range_among_the_hybrids_in_decades": 0.5, "in_HSE06": {"coupling_eV_per_u½Å": 0.022, "coupling_taken_at": "C_i–C_i(+1)", "Sommerfeld_factor_at_300_K": 1.0, "coefficient_at_300_K_cm³_per_s": 4.5e-09, "cross_section_cm²": {"150 K": 6.6e-16, "450 K": 4.3e-16}, "its_activation_energy_near_300_K_eV": -0.01}}, "agreement_between_methods": {"the_level_lies": {"in the gap's lower half": "HSE06, DD-r²SCAN, HISS and r²SCAN"}, "the_lower_barrier_on_the_curves_is": {"the hole's": "HSE06, DD-r²SCAN, HISS and r²SCAN"}, "the_electron's_capture_is": {"inverted": "HSE06, DD-r²SCAN, HISS and r²SCAN"}, "the_hole's_capture_is": {"inverted": "HSE06, DD-r²SCAN, HISS and r²SCAN"}, "range_of_λ_among_the_hybrids_as_percent_of_its_mean": 15}, "atoms_in_HSE06": {"orbital_that_takes_the_carrier": "By Löwdin's projections at x = 0.5 and one k-point, which can make like atoms differ, it has 18% on C2 (mostly p), 11% on C1 (mostly p), 9% on C3 (mostly p), 8% on Si2 (mostly p), 7% on C4 (mostly p) and 7% on Si1 (mostly p), and 6% on the half of the atoms that is furthest from the defect.", "bonds_and_near_distances_that_change_most_Å_from_+1_to_0": ["Si1–C1 2.060 → 2.157", "Si2–C1 1.812 → 1.754", "C2–Si1 1.775 → 1.717", "C3–C2 1.387 → 1.424", "Si3–C3 1.880 → 1.846", "C3–Si4 1.880 → 1.846"], "columns": "atom | place at x = 0, in Å from the defect's middle | move to x = 1, in Å | moments at x = 0 and 1, in μB | Bader charges likewise", "nearest_atoms": ["C1 | -0.12 -0.07 0.64 | 0.04 0.02 0.07 | 0.12 0.00 | -0.70 -0.80", "C2 | 0.12 0.07 -0.64 | -0.04 -0.02 0.02 | 0.17 0.00 | -0.82 -0.90", "C3 | 1.09 0.63 -1.47 | 0.00 0.00 0.03 | 0.09 0.00 | -1.86 -2.07", "C4 | -1.31 -0.76 1.07 | 0.00 0.00 -0.04 | 0.07 0.00 | -1.97 -2.09", "Si1 | -1.41 -0.81 -0.79 | 0.01 0.01 -0.04 | 0.09 0.00 | 2.88 2.91", "Si2 | 1.08 0.63 1.80 | 0.01 0.00 0.02 | 0.07 0.00 | 2.86 2.87", "Si3 | 0.86 2.36 -0.77 | 0.01 -0.03 0.01 | 0.02 0.00 | 2.87 2.88", "Si4 | 2.47 -0.43 -0.77 | -0.02 0.02 0.01 | 0.02 0.00 | 2.87 2.88", "C5 | -0.89 -2.41 -1.45 | -0.03 -0.03 -0.02 | 0.05 0.00 | -2.86 -2.91", "C6 | -2.53 0.43 -1.45 | -0.04 -0.01 -0.02 | 0.05 0.00 | -2.86 -2.91"]}, "curves_in_HSE06": {"columns": "x | Q in u½Å | the cell's energy in eV above its own minimum, of C_i–C_i(+1) | of C_i–C_i(0). Brackets mark a point that the curve leaves out, as one charge's electrons are changing their state there or before it, and a dash one that wasn't obtained.", "points": ["-2.83 | -2.14 | 2.575 | (4.888)", "-2.04 | -1.54 | 1.386 | 3.353", "-1.31 | -0.99 | 0.592 | 2.070", "-0.63 | -0.47 | 0.137 | 1.072", "0.00 | 0.00 | 0.000 | 0.420", "0.25 | 0.19 | 0.022 | 0.239", "0.50 | 0.38 | 0.089 | 0.107", "0.75 | 0.57 | 0.202 | 0.027", "1.00 | 0.76 | 0.359 | 0.000", "1.57 | 1.19 | (0.871) | 0.145", "2.16 | 1.63 | – | 0.605", "2.75 | 2.08 | – | 1.403", "3.37 | 2.55 | – | 2.600"]}, "host_crystal": {"primitive_cell_Å": ["3.0779 0.0000 0.0000", "-1.5390 2.6655 0.0000", "0.0000 0.0000 10.0772"], "supercell_matrix": [[0, 4, 0], [2, -1, -1], [-5, -2, 0]], "nearest_image_Å": 12.3, "means_over_directions_in_r²SCAN": {"optical_permittivity": 6.64, "static_permittivity": 10.0, "mean_longitudinal_optical_phonon_meV": 121}, "masses_of_one_band_and_valley_in_HSE06": {"electron": {"density_of_states": 0.35, "harmonic_mean": 0.34}, "hole": {"density_of_states": 1.6, "harmonic_mean": 0.68}}}, "run_times": ["HSE06 relaxation and search for lower electronic states in our DFT code, 3 runs (162 atoms): 21 to 29 s each on one H100.", "HSE06 in our DFT code: both charges' relaxations, the points of both curves, and the searches for lower electronic states (162 atoms): 151 s on one H100.", "HSE06 relaxation of the perfect supercell, and band edges in the primitive cell, in our DFT code (160 atoms): 12 s on one H200.", "HSE06 electron–phonon couplings with the band edges in our DFT code (162 atoms): 91 s on one H100.", "DD-r²SCAN in our DFT code: both charges' relaxations, the points of both curves, and the searches for lower electronic states (162 atoms): 223 s on one H100.", "DD-r²SCAN relaxation of the perfect supercell, and band edges in the primitive cell, in our DFT code (160 atoms): 15 s on one H100.", "HISS in our DFT code: both charges' relaxations, the points of both curves, and the searches for lower electronic states (162 atoms): 260 s on one H100.", "HISS relaxation of the perfect supercell, and band edges in the primitive cell, in our DFT code (160 atoms): 33 s on one H200.", "r²SCAN in our DFT code: both charges' relaxations, the points of both curves, and the searches for lower electronic states (162 atoms): 881 s on 32 vCPUs (AMD EPYC 9755).", "r²SCAN relaxation of the perfect supercell, and band edges in the primitive cell, in our DFT code (160 atoms): 17 s on 32 vCPUs (AMD EPYC)."]}